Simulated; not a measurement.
{"formula": "C12H8F3N3O", "space_group": "P-1", "property": "relaxed structure and formation energy", "method": {"name": "r²SCAN+rVV10", "program": "dft", "known_error": "On molecular and organic crystals with hydrogen in our tests, none with a Hubbard U, it put 14 formation energies 0.1 eV per atom below their measured enthalpies, and made volumes 5% too small, on average. Its competing phases and elements may have used any of our builds. Put on one zero, their energies agreed within 0.13 meV per atom in nine of ten, but about one magnetic run in fifty ended in another state."}, "notes": ["The hull is built from a list of measured and predicted phases of these elements, in the same method. Most of those were relaxed by a learned potential and then loosely by DFT, which in a few left the potential's cell as it was.", "The formation energy leaves out zero-point energy, which matters with so much hydrogen, and in our tests those of compounds rich in N–H bonds lay 0.06 to 0.19 eV per atom below their measured enthalpies.", "The cohesive energy is relative to free atoms, and not to free molecules.", "An organic compound can lie far above the hull and still keep, since its bonds change only over high barriers.", "The groups are judged by their atoms' distances, and leave out bonds to metals.", "A label such as C1 counts that element's sites, in the structure's order.", "The formation energy is relative to graphite, H₂ molecules, O₂ molecules, N₂ molecules and F₂ molecules.", "Our list of phases has no other structure of this formula, so none was compared.", "In a crystal of molecules, the gap in r²SCAN+rVV10 was typically 35 to 45% narrower than by G₀W₀ in our tests."], "values": {"formation_energy_eV_per_atom": -0.322, "energy_above_hull_meV_per_atom": 296, "cohesive_energy_eV_per_atom": 5.18, "band_gap_eV": 2.59, "gap_is_direct": false, "least_direct_gap_eV": 2.62, "density_g_per_cm3": 1.69, "volume_Å3_per_atom": 9.71, "magnetic_order": "none", "covalent_groups_of_non_metals_per_formula_unit": {"C12H8F3N3O": 1}, "dimensions_of_bonding": 0, "is_polar": false, "nearest_neighbours_Å": {"H–N": 1.02, "C–H": 1.08, "C–O": 1.22, "C–N": 1.33, "C–F": 1.34, "C–C": 1.39}, "neighbours": {"C1, C2 and C5": "1 H at 1.08 to 1.09 Å, 1 N at 1.33 Å and 1 C at 1.39 to 1.40 Å (N–C–C 121 to 122°)", "C3": "3 F (1 at 1.34 and 2 at 1.36 Å) and 1 C at 1.49 Å", "C4 and C7": "1 N at 1.34 to 1.39 Å and 2 C at 1.39 to 1.50 Å", "C6": "3 C (1 at 1.39, 1 at 1.41 and 1 at 1.49 Å)", "C8, C10, C11 and C12": "1 H at 1.08 Å and 2 C at 1.39 to 1.40 Å (C–C–C 119 to 121°)", "C9": "1 O at 1.22 Å, 1 N at 1.36 Å and 1 C at 1.50 Å", "H1, H2, H4, H5, H6, H7 and H8": "1 C at 1.08 to 1.09 Å", "H3": "1 N at 1.02 Å, facing 1 F at 2.05 Å (N–H···F 125°)", "O": "1 C at 1.22 Å", "N1 and N2": "2 C at 1.33 to 1.34 Å (116 to 117° apart)", "N3": "1 H at 1.02 Å and 2 C at 1.36 and 1.39 Å (C–N–C 129°)", "F1, F2 and F3": "1 C at 1.34 to 1.36 Å"}, "lowest_mixture_of_other_formulas": [{"formula": "NH4HF2", "space_group": "Pmna", "share_of_atoms": 0.444, "formation_energy_eV_per_atom": -1.183, "structure_is_from": "the Materials Project"}, {"formula": "C", "share_of_atoms": 0.417}, {"formula": "C3H3O3N3", "space_group": "C2/c", "share_of_atoms": 0.074, "formation_energy_eV_per_atom": -0.711, "structure_is_from": "the Materials Project"}, {"formula": "N2", "space_group": "P4_2/mnm", "share_of_atoms": 0.037, "formation_energy_eV_per_atom": -0.047, "structure_is_from": "the Materials Project"}, {"formula": "CO2", "space_group": "Pa-3", "share_of_atoms": 0.028, "formation_energy_eV_per_atom": -1.384, "structure_is_from": "the Materials Project"}], "energy_above_that_mixture_meV_per_atom": 296}, "structure": {"cell": {"a": 7.358, "b": 7.719, "c": 9.775, "alpha": 96.46, "beta": 104.41, "gamma": 99.06}, "sites": [["C", "2i", 0.1066, 0.033, 0.3366], ["C", "2i", 0.1268, 0.9873, 0.1997], ["C", "2i", 0.2181, 0.5061, 0.8215], ["C", "2i", 0.2282, 0.3207, 0.3333], ["C", "2i", 0.247, 0.2749, 0.1963], ["C", "2i", 0.2643, 0.6797, 0.7719], ["C", "2i", 0.294, 0.6882, 0.6353], ["C", "2i", 0.2883, 0.8349, 0.8668], ["C", "2i", 0.2873, 0.5106, 0.4047], ["C", "2i", 0.343, -0.0005, 0.83], ["C", "2i", 0.3528, 0.8551, 0.6006], ["C", "2i", 0.3769, 0.0086, 0.6973], ["H", "2i", 0.0476, 0.9333, 0.3918], ["H", "2i", 0.0844, 0.8502, 0.1467], ["H", "2i", 0.212, 0.4151, 0.5668], ["H", "2i", 0.2643, 0.8275, 0.9709], ["H", "2i", 0.3044, 0.3762, 0.1419], ["H", "2i", 0.3581, 0.1179, 0.9055], ["H", "2i", 0.3784, 0.8616, 0.4972], ["H", "2i", 0.4229, 0.1364, 0.6681], ["O", "2i", 0.3483, 0.6279, 0.344], ["N", "2i", 0.1578, 0.1997, 0.4039], ["N", "2i", 0.1964, 0.1075, 0.1291], ["N", "2i", 0.2638, 0.532, 0.5392], ["F", "2i", 0.0741, 0.3882, 0.7238], ["F", "2i", 0.1636, 0.5228, 0.9425], ["F", "2i", 0.3694, 0.4229, 0.8463]], "relaxed_in": "r²SCAN+rVV10", "before_relaxation": {"source": "a measured one from the Crystallography Open Database", "space_group": "P-1", "cell": {"a": 7.675, "b": 7.897, "c": 9.842, "alpha": 96.68, "beta": 103.36, "gamma": 101.66}, "sites": [["C", "2i", 0.1007, 0.0358, 0.338], ["C", "2i", 0.1263, 0.9935, 0.2041], ["C", "2i", 0.209, 0.5151, 0.8255], ["C", "2i", 0.2311, 0.3213, 0.3419], ["C", "2i", 0.2557, 0.2786, 0.2082], ["C", "2i", 0.2599, 0.6857, 0.7753], ["C", "2i", 0.2874, 0.6905, 0.6388], ["C", "2i", 0.2865, 0.8404, 0.8684], ["C", "2i", 0.2932, 0.5092, 0.4163], ["C", "2i", 0.3427, 0.0021, 0.8295], ["C", "2i", 0.3459, 0.8546, 0.6021], ["C", "2i", 0.3734, 0.0077, 0.6969], ["H", "2i", 0.0445, 0.9451, 0.3804], ["H", "2i", 0.0879, 0.8743, 0.1586], ["H", "2i", 0.198, 0.427, 0.5617], ["H", "2i", 0.2661, 0.8358, 0.9596], ["H", "2i", 0.3118, 0.3692, 0.1656], ["H", "2i", 0.3599, 0.1077, 0.8933], ["H", "2i", 0.3669, 0.8611, 0.5112], ["H", "2i", 0.4139, 0.1179, 0.6705], ["O", "2i", 0.3705, 0.6233, 0.3628], ["N", "2i", 0.1526, 0.2003, 0.4087], ["N", "2i", 0.203, 0.1136, 0.1369], ["N", "2i", 0.2536, 0.5332, 0.544], ["F", "2i", 0.0568, 0.4039, 0.7369], ["F", "2i", 0.1739, 0.5335, 0.9521], ["F", "2i", 0.3419, 0.4264, 0.8356]]}}, "measured": ["Measured at 120 K: a = 7.675 Å, b = 7.897 Å, c = 9.842 Å, α = 96.68°, β = 103.36° and γ = 101.66° (Wardell et al., Acta Crystallographica B, 2008; COD 2103056). The relaxed volume is 6.4% smaller. In the measured cell, the relaxed fractional coordinates put every atom within 0.25 Å of its measured place."], "notes_on_the_results": {"notes": ["DFT reaches this structure both by itself and after a learned potential has taken the relaxation's first steps. No distortion of lower symmetry was looked for, except any that an order of spins or orbitals brings, so the crystal may be unstable against one.", "Its volume ends 6% smaller than in the measured structure from which it began. The calculation leaves out thermal and zero-point expansion.", "The strongest bonds, judged by their lengths, form separate C₁₂H₈ON₃F₃ groups, and the shortest contact between those is H–O at 2.31 Å. Between atoms other than H it is F–F at 2.89 Å.", "No moments survive from a start with parallel spins.", "The band gap is indirect, from the zone-boundary point k = (0, 0.5, −0.5) to a point near k = (0.17, −0.02, 0.11). The least direct gap lies at Γ. Here k is in the reciprocal axes of the conventional cell."]}, "run_times": {"relaxation_and_ground_state": ["The learned potential PET-MAD, first guess at the structure, which DFT may not use (54 atoms): 48 s on 4 vCPUs (AMD EPYC).", "r²SCAN+rVV10 single point, 2 runs (54 atoms, 18 k-points, spin-polarised): 13 to 14 s each on 16 vCPUs (AMD EPYC).", "r²SCAN+rVV10 relaxation, 4 runs (54 atoms): from 9 s (18 k-points, 2 steps) to 43 s (18 k-points, 20 steps) on 16 vCPUs (AMD EPYC), summing to 1.8 min.", "r²SCAN+rVV10 single point with band energies, 3 runs (54 atoms, 18 k-points): from 10 s (bands at 30 k-points) to 23 s (bands at 107 k-points) on 16 vCPUs (AMD EPYC), summing to 48 s.", "Together these used 52 vCPU-minutes."]}}